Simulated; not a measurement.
{"formula": "La8CoIn2", "space_group": "C2/m", "property": "relaxed structure and formation energy", "method": {"name": "r²SCAN", "program": "dft", "known_error": "On magnetic metals in our tests, it missed measured formation enthalpies by 0.08 eV per atom and volumes by 2% on average. Its competing phases and elements may have used any of our builds. Put on one zero, their energies agreed within 0.13 meV per atom in nine of ten, but about one magnetic run in fifty ended in another state."}, "notes": ["A learned potential took the relaxation's first steps, and DFT finished it. No distortion of lower symmetry was looked for, except any that an order of spins or orbitals brings, so the crystal may be unstable against one.", "The hull is built from a list of measured and predicted phases of these elements, in the same method. Most of those were relaxed by a learned potential and then loosely by DFT, which in a few left the potential's cell as it was.", "In our tests the cohesive energies of 22 transition metals missed by 0.4 eV per atom on average, and a compound carries its elements' errors in proportion.", "The states at the Fermi level are averaged over about 0.1 eV.", "A label such as La1 counts that element's sites, in the structure's order.", "The formation energy is relative to double hcp La, ferromagnetic fcc Co (lower in r²SCAN than its usual form) and tetragonal In.", "Our list of phases has no other structure of this formula, so none was compared.", "r²SCAN puts the magnetic metals Cr, Fe and Co too low in energy beside many of their compounds, so one that has been made can seem unstable, most of all where that element is among its competing phases. In our tests, the formation energies of CoSb, Co₂P, Zr₂Co, HfCo₂, FeGe, FeSi and Cr₃Si lay about 0.1 to 0.2 eV per atom above measured ones, but those of Pt's alloys with Cr or Fe (CrPt₃, FePt, FePt₃ and Fe₃Pt) lay about as far below.", "r²SCAN can give a metal moments that are too large, or that the real one lacks, and can choose the wrong order."], "structure": {"cell": {"a": 18.94, "b": 5.657, "c": 6.919, "beta": 112.07}, "sites": [["La", "4i", 0.0873, 0, 0.379], ["La", "4i", 0.1448, 0, 0.9189], ["La", "4i", 0.2848, 0, 0.7567], ["La", "4i", 0.4979, 0, 0.214], ["Co", "2a", 0, 0, 0], ["In", "4i", 0.3273, 0, 0.3177]], "relaxed_in": "r²SCAN", "before_relaxation": {"source": "a calculated one from the Alexandria database", "space_group": "C2/m", "cell": {"a": 18.636, "b": 5.681, "c": 6.961, "beta": 111.65}, "sites": [["La", "4i", 0.0896, 0, 0.3861], ["La", "4i", 0.143, 0, 0.9195], ["La", "4i", 0.2877, 0, 0.7557], ["La", "4i", 0.4977, 0, 0.2153], ["Co", "2a", 0, 0, 0], ["In", "4i", 0.326, 0, 0.3139]]}}, "values": {"formation_energy_eV_per_atom": -0.282, "energy_above_hull_meV_per_atom": 23, "cohesive_energy_eV_per_atom": 4.01, "band_gap_eV": 0.0, "states_at_fermi_level_per_eV_per_atom": 0.91, "unenhanced_sommerfeld_coefficient_mJ_per_K2_per_mol_of_atoms": 2.15, "density_g_per_cm3": 6.77, "volume_Å3_per_atom": 31.23, "magnetic_order": "antiferromagnetic", "kind_of_order_is_decided_in_this_method": true, "net_moment_μB_per_formula_unit": 0.0, "dimensions_of_bonding": 3, "is_polar": false, "nearest_neighbours_Å": {"La–Co": 2.52, "La–La": 2.99, "La–In": 3.41}, "neighbours": {"La1": "1 Co at 2.52 Å, 8 La at 3.27 to 4.09 Å and 2 In at 3.53 Å", "La2": "1 Co at 3.00 Å, 7 La at 3.24 to 3.78 Å and 3 In (2 at 3.41 and 1 at 3.52 Å)", "La3": "8 La at 3.24 to 4.09 Å and 4 In (1 at 3.42, 2 at 3.46 and 1 at 3.66 Å)", "La4": "8 La (3 at 2.99 to 3.27 and 5 at 3.78 to 4.09 Å), 2 Co at 3.20 Å and 2 In at 3.56 and 3.66 Å", "Co": "8 La (2 at 2.52, 2 at 3.00 and 4 at 3.20 Å, the nearest two 180° apart)", "In": "11 La at 3.41 to 3.66 Å"}, "lowest_mixture_of_other_formulas": [{"formula": "La8CoIn3", "space_group": "P6_3mc", "share_of_atoms": 0.727, "formation_energy_eV_per_atom": -0.41, "structure_is_by_analogy": true}, {"formula": "La4Co", "space_group": "I4_1/amd", "share_of_atoms": 0.151, "formation_energy_eV_per_atom": -0.05, "structure_is_from": "Alexandria"}, {"formula": "La", "share_of_atoms": 0.121}], "energy_above_that_mixture_meV_per_atom": 23}, "run_times": {"relaxation_and_ground_state": ["The learned potential PET-OMat, first guess at the structure, which DFT may not use (11 atoms): 9 s on 4 vCPUs (AMD EPYC).", "r²SCAN single point, 2 runs (11 atoms): 19 s (100 k-points, light settings) and 40 s (36 k-points, spin-polarised) on 4 vCPUs (AMD EPYC).", "r²SCAN single point, 10 runs (spin-polarised): from 17 s (11 atoms, 100 k-points, light settings) to 67 s (22 atoms, 120 k-points) on 16 vCPUs (AMD EPYC), summing to 4.7 min.", "r²SCAN relaxation (11 atoms, 120 k-points, spin-polarised, 7 steps): 68 s on 16 vCPUs (AMD EPYC).", "r²SCAN single point with band energies (22 atoms, 120 k-points, bands at 131 k-points, spin-polarised): 3.5 min on 16 vCPUs (AMD EPYC).", "Together these used 2.6 vCPU-hours."]}}